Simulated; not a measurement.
{"formula": "CaO", "space_group": "Fm-3m", "property": "vacancy", "of": {"defect": "Ca vacancy", "charge": 0}, "method": {"name": "r²SCAN supercell, relaxed in a fixed cell", "program": "dft", "known_error": "In 25 pure metals the vacancy's energy was 0.3 eV from the measured one on average and up to 1.1 eV off, and five vacancies other than O's in compounds with a gap were 0.2 to 1.1 eV too low; no alloy or metallic compound was checked, and of magnetic compounds only two oxides, whose O vacancies were 0.3 and 0.9 eV too high."}, "notes": ["It is in a supercell of 60 atoms that repeats every 10.2 Å.", "In the compound the chemical potential of Ca is at most its element's, and wherever it is lower, the vacancy costs less by as much.", "Only the neutral defect was calculated, though in a crystal with a gap a charged one may cost less.", "The remaining notes are on the crystal's structure and ground state.", "The gap in r²SCAN is typically 20 to 30% too narrow, by our tests."], "caution": "Some of these results are doubtful; see the notes after them.", "structure": {"cell": {"a": 4.795}, "sites": [["Ca", "4a", 0, 0, 0], ["O", "4b", 0.5, 0.5, 0.5]], "relaxed_in": "r²SCAN", "starting_structure": "a measured one from the Crystallography Open Database"}, "values": {"formation_energy_with_its_atom_put_in_its_element_eV": 9.1, "the_same_with_no_atom_moved_eV": 10.53, "element_as": "fcc Ca (space group Fm-3m)", "change_of_net_moment_muB": null}, "ground_state": {"method": "r²SCAN", "program": "dft", "energy_above_hull_meV_per_atom": 0, "magnetic_order": "none"}, "notes_on_the_results": {"notes": ["Relaxing moves the nearest atoms: 6 O by 0.19 Å outwards.", "It has no moment. A state with 1.8 μB lies 0.08 eV lower in this cell. It was set aside, since it lies higher once each has its estimated correction for band filling. That estimate is rough for such a vacancy, so its moment is unsure. The crystal's gap in r²SCAN is 4.20 eV, and the vacancy leaves 2.0 holes in the valence band or near it. Electrons or holes crowd the band of so small a cell, and an estimate of that, 0.24 eV, has been taken off the energy. Even so, the vacancy's energy can lie 0.5 eV from a lone one's.", "Many real oxides, nitrides and halides trap a hole on one or two anions beside a cation's vacancy, and a functional without exact exchange tends to spread it. So such a vacancy's empty levels may lie much deeper in the gap, and nothing here shows that it is a shallow acceptor.", "A learned potential (PET-OMat) gave DFT its first guess, and found no other low minimum by pushing the atoms around this vacancy. A further starting structure for DFT had a new bond between two of the vacancy's anions. That gave no clearly lower form. Also relaxed: the same site from a starting structure with bonded anions, 1.57 eV higher (its largest move is O's 0.95 Å and its shortest new contact is O–O at 1.54 Å)."]}, "run_times": {"this_property": ["The learned potential PET-OMat, relaxations of a supercell with a vacancy (59 atoms, 1 defect position): 20 s on 16 vCPUs (Intel Xeon).", "r²SCAN relaxation in a fixed cell, 4 runs (8 k-points): from 19 s (60 atoms, 4 steps) to 50 s (59 atoms, spin-polarised, 4 steps) on 16 vCPUs (AMD EPYC), summing to 2.2 min.", "r²SCAN single point, 6 runs (59 atoms): from 19 s (8 k-points) to 33 s (8 k-points, spin-polarised) on 16 vCPUs (AMD EPYC), summing to 2.7 min.", "r²SCAN single point, 2 runs (2 atoms): 4 s (240 k-points) and 6 s (810 k-points) on 4 vCPUs (AMD EPYC).", "Together these used 85 vCPU-minutes.", "Its runs, timed or not, include those on the perfect crystal, but not any shared ones behind its element's energy."]}}